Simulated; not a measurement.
{"material": "amorphous SiO₂/largely crystalline HfO₂ with an oxide layer of 50% Na and 50% Zr", "family": "dipole layers between amorphous silica and largely crystalline hafnia", "design": {"dopant": "Zr", "codopant": "Na", "share": 50}, "added_cations_1e14_per_cm2": {"Na": 3.63, "Zr": 3.63}, "method": "Learned potentials made this structure. NEP89 quenched the two films, and PET-MAD relaxed them, and then, with every mass set to 25 u, melted the middle of the stack at 5000 K, held it at 3200 K for 4.5 ps, cooled it to 1400 K in 9 ps and then to 100 K, and relaxed it. r²SCAN at 500 eV (PAW, Γ point, dipole correction) then relaxed it for up to 12 steps, towards 0.12 eV/Å. Atoms tagged 0 stayed where the potentials put them, and those tagged 2 moved as one body. The undoped stacks' and crystalline oxides' values were calculated beforehand in the DFT code, with the same PAW files. A threshold shift is the vacuum step of a blank, which is the same stack with a layer of HfO₂, less this stack's.", "check_against_measurements": "This method missed its check: for six elements, differences between mean shifts were 0.32 V off, where 0.25 was allowed and predicting no change gives 0.44. That supports a large change's direction, and not its size. The other quantities are unchecked. No measured shift was compared for Na. No measured shift was compared for Zr.", "limits": "There is no silicon channel, gate metal or fixed charge, and the layer was put at the interface by hand. The potentials have no explicit long-range electrostatics. PET-MAD's energies favour large dipoles more than r²SCAN's do, so it probably exaggerates differences between layers. The slab's free faces can set its gap. The melt's height is fixed by an assumed volume for each oxide, which the added thickness mostly repeats.", "note": "This is one small glass. Its step scatters from glass to glass by 0.6 to 1.2 V, depending on the layer, so only the mean of many is a prediction. A state's shares are as the DFT code divides it among the atoms, and another division would give other shares.", "zero_of_the_shifts": "The blank only adds HfO₂ to HfO₂, which should shift nothing, yet its vacuum step lies 0.26 ± 0.05 V from that of the stack with no layer, for an unknown cause. So the zero of these shifts is unsure by about that much, and those from the blank were mostly more negative than the measured ones.", "threshold_shift_of_all_cells_V": {"mean": -0.966, "standard_error": 0.083, "cells": 127, "mean_from_the_stack_with_no_layer": -0.701}, "r2SCAN": {"vacuum_step_hafnia_less_silica_eV": -0.458, "slab_gap_eV": 3.855, "highest_filled_state_shares": {"Si": 0.03, "O": 0.95, "Hf": 0.0, "Na": 0.0, "Zr": 0.02}, "lowest_empty_state_shares": {"Si": 0.01, "O": 0.44, "Hf": 0.55, "Na": 0.0, "Zr": 0.0}, "threshold_shift_V": -0.946, "largest_force_left_eV_per_angstrom": 0.074, "dopants": {"Na": {"effective_coordination_number": 4.74, "oxygen_bond_angstrom": 2.502, "share_of_its_oxygens_on_Si": 0.8, "share_of_its_oxygens_on_Hf": 0.25}, "Zr": {"effective_coordination_number": 4.97, "oxygen_bond_angstrom": 2.05, "share_of_its_oxygens_on_Si": 0.28, "share_of_its_oxygens_on_Hf": 0.67}}, "Si_O_Si_bridges": 44, "oxygens_on_one_Si": 9, "O_O_bonds": 0}, "structure_from_the_learned_potentials": {"cell_angstrom": [10.5, 10.5, 29.0], "elements": "Si O Si O O Si Si O Si O O O O Si O Si O O O O Si O Si O O Si Si Si O O O O Si O O Si O O O Si O O O Si O Si O O O O O O O Si Si O O O O O O O Si Si Si O Si O O Si O O O Hf O O O Hf Hf O Hf O O O O O O O O O O Hf O O O Hf O O O Hf O O O O O Hf O O O Hf O Hf O Hf Hf O Hf O O O O O Hf Hf O Hf Hf O O O Hf O Hf Hf O O Hf O O O Hf O Hf Hf O O O O Na O O O O Zr Na Zr Zr Zr Na O Na O", "tags": "000011000110111111111010000111101010110101001101010011001110000000001100122111212212122122211111112122112221221221221211122211112212211221222111111111111111111111", "positions_angstrom": [[4.75, 7.036, 8.812], [2.42, 5.132, 6.066], [0.911, 1.338, 6.331], [9.968, 1.146, 5.562], [8.822, 8.084, 12.198], [7.34, 5.568, 9.533], [4.015, 5.354, 6.444], [6.361, 6.863, 9.022], [9.177, 10.267, 5.995], [10.137, 8.048, 9.894], [0.95, 2.014, 17.117], [8.077, 5.046, 8.164], [2.001, 4.36, 12.663], [7.114, 0.818, 11.582], [6.538, 4.456, 10.421], [2.507, 0.648, 12.387], [3.17, 4.372, 10.334], [6.451, 6.963, 14.096], [7.056, 0.954, 9.894], [2.1, 9.013, 9.335], [1.802, 4.751, 9.534], [4.184, 5.686, 8.052], [3.54, 9.507, 9.921], [8.884, 2.545, 8.276], [4.571, 6.675, 5.655], [6.017, 2.934, 6.418], [1.333, 4.062, 6.659], [9.945, 2.368, 16.675], [3.054, 2.091, 11.877], [7.339, 4.3, 13.011], [4.473, 0.304, 9.376], [9.097, 10.41, 7.635], [0.411, 4.577, 12.081], [2.568, 8.235, 5.675], [6.285, 2.158, 11.936], [8.727, 3.839, 7.303], [0.847, 0.648, 12.313], [6.628, 9.841, 11.958], [7.56, 3.459, 6.214], [9.597, 7.13, 11.183], [10.188, 4.301, 6.666], [9.302, 3.451, 17.757], [1.618, 2.688, 5.825], [0.97, 7.788, 9.027], [1.685, 6.349, 9.166], [10.069, 1.472, 11.649], [4.386, 8.223, 7.751], [10.157, 2.989, 12.131], [6.209, 0.022, 7.67], [9.926, 0.952, 10.095], [0.701, 8.116, 7.493], [10.209, 9.089, 5.474], [0.573, 4.251, 10.407], [3.244, 3.718, 11.833], [6.171, 10.5, 6.04], [0.667, 1.459, 7.93], [8.439, 6.225, 10.475], [4.715, 4.142, 12.356], [4.321, 7.987, 10.135], [5.818, 1.536, 5.579], [7.659, 10.104, 5.465], [1.819, 3.884, 8.181], [4.148, 8.184, 6.129], [5.887, 1.155, 8.78], [1.2, 8.951, 6.189], [4.926, 4.071, 6.026], [9.696, 1.158, 8.521], [5.078, 9.391, 5.539], [10.216, 5.025, 13.518], [6.267, 3.803, 11.957], [1.77, 10.483, 6.2], [5.759, 2.565, 7.989], [1.026, 7.967, 19.887], [4.128, 2.567, 23.111], [0.128, 9.571, 21.523], [7.749, 4.189, 19.744], [3.838, 8.261, 19.071], [5.358, 9.495, 19.394], [6.794, 7.817, 22.008], [4.312, 4.941, 15.48], [4.131, 6.066, 23.11], [2.985, 0.818, 23.533], [9.248, 1.134, 19.421], [5.427, 7.815, 23.48], [1.267, 9.75, 17.874], [0.13, 6.069, 21.522], [5.379, 9.57, 21.524], [3.425, 10.206, 16.918], [0.175, 4.317, 23.477], [7.904, 2.567, 21.719], [7.907, 6.067, 21.717], [4.606, 6.151, 19.445], [8.954, 9.272, 18.233], [9.156, 5.714, 16.035], [4.465, 4.242, 19.878], [7.776, 5.128, 17.765], [6.459, 2.409, 17.869], [8.886, 8.775, 15.093], [8.235, 4.317, 23.53], [0.694, 6.166, 19.078], [5.376, 2.568, 21.524], [2.987, 7.818, 23.532], [1.354, 0.822, 19.89], [9.246, 6.303, 18.586], [0.125, 2.566, 21.52], [9.38, 2.566, 23.107], [2.984, 4.318, 23.535], [2.977, 0.195, 13.863], [5.426, 4.316, 23.48], [9.383, 9.566, 23.111], [6.591, 0.783, 19.915], [9.379, 6.066, 23.108], [0.178, 0.818, 23.48], [5.522, 6.506, 15.849], [1.543, 4.317, 22.007], [2.657, 9.568, 21.72], [2.416, 1.029, 18.135], [5.379, 6.067, 21.523], [5.865, 9.525, 14.473], [6.238, 7.729, 19.902], [3.779, 2.606, 17.739], [8.237, 0.819, 23.535], [4.13, 9.567, 23.109], [6.793, 0.817, 22.009], [5.632, 5.464, 17.862], [0.015, 9.819, 19.424], [4.434, 0.046, 15.246], [4.01, 0.697, 19.482], [2.654, 2.568, 21.722], [2.657, 6.066, 21.72], [5.088, 2.397, 19.395], [5.427, 0.819, 23.482], [1.543, 0.816, 22.005], [2.599, 8.147, 17.505], [7.236, 7.059, 16.93], [7.905, 9.568, 21.727], [1.545, 7.817, 22.006], [3.946, 7.71, 16.066], [8.236, 7.814, 23.534], [0.177, 7.818, 23.479], [6.792, 4.317, 22.006], [2.717, 6.173, 18.512], [7.695, 0.625, 18.068], [9.461, 3.107, 19.802], [5.071, 1.86, 15.147], [0.69, 4.257, 19.798], [0.764, 7.207, 17.16], [6.212, 9.916, 17.637], [10.01, 0.307, 14.621], [0.352, 6.278, 11.649], [3.181, 9.968, 11.453], [8.967, 1.069, 16.59], [9.841, 2.929, 15.171], [9.178, 7.701, 16.81], [4.675, 8.483, 12.535], [5.155, 3.376, 16.363], [7.491, 8.587, 13.685], [8.671, 4.453, 14.56], [7.737, 8.976, 9.644], [6.979, 4.348, 15.963], [1.748, 5.085, 14.93], [8.637, 0.902, 12.241]]}, "structure_after_r2SCAN": {"cell_angstrom": [10.5, 10.5, 29.0], "elements": "Si O Si O O Si Si O Si O O O O Si O Si O O O O Si O Si O O Si Si Si O O O O Si O O Si O O O Si O O O Si O Si O O O O O O O Si Si O O O O O O O Si Si Si O Si O O Si O O O Hf O O O Hf Hf O Hf O O O O O O O O O O Hf O O O Hf O O O Hf O O O O O Hf O O O Hf O Hf O Hf Hf O Hf O O O O O Hf Hf O Hf Hf O O O Hf O Hf Hf O O Hf O O O Hf O Hf Hf O O O O Na O O O O Zr Na Zr Zr Zr Na O Na O", "tags": "000011000110111111111010000111101010110101001101010011001110000000001100122111212212122122211111112122112221221221221211122211112212211221222111111111111111111111", "positions_angstrom": [[4.75, 7.036, 8.812], [2.42, 5.132, 6.066], [0.911, 1.338, 6.331], [9.968, 1.146, 5.562], [8.643, 8.097, 12.104], [7.318, 5.565, 9.516], [4.015, 5.354, 6.444], [6.361, 6.863, 9.022], [9.177, 10.267, 5.995], [10.106, 8.028, 9.864], [0.356, 2.511, 16.981], [8.077, 5.046, 8.164], [1.854, 4.407, 12.664], [7.059, 0.932, 11.557], [6.399, 4.477, 10.313], [2.437, 0.64, 12.431], [3.033, 4.34, 10.352], [6.06, 7.138, 13.917], [7.061, 1.008, 9.884], [2.099, 9.006, 9.33], [1.71, 4.762, 9.524], [4.184, 5.686, 8.052], [3.535, 9.511, 9.94], [8.884, 2.545, 8.276], [4.571, 6.675, 5.655], [6.017, 2.934, 6.418], [1.333, 4.062, 6.659], [9.331, 2.817, 16.588], [2.923, 2.106, 11.913], [7.108, 4.566, 12.849], [4.481, 0.304, 9.388], [9.097, 10.41, 7.635], [0.279, 4.622, 12.044], [2.568, 8.235, 5.675], [6.234, 2.264, 11.904], [8.727, 3.839, 7.303], [0.781, 0.606, 12.312], [6.507, 9.977, 11.93], [7.56, 3.459, 6.214], [9.539, 7.148, 11.173], [10.188, 4.301, 6.666], [8.72, 3.942, 17.628], [1.618, 2.688, 5.825], [0.97, 7.788, 9.027], [1.683, 6.352, 9.142], [10.05, 1.46, 11.633], [4.386, 8.223, 7.751], [10.182, 2.973, 12.079], [6.209, 0.022, 7.67], [9.898, 0.922, 10.089], [0.701, 8.116, 7.493], [10.209, 9.089, 5.474], [0.412, 4.359, 10.35], [3.089, 3.721, 11.855], [6.171, 10.5, 6.04], [0.667, 1.459, 7.93], [8.44, 6.139, 10.485], [4.566, 4.162, 12.332], [4.315, 7.992, 10.133], [5.818, 1.536, 5.579], [7.659, 10.104, 5.465], [1.819, 3.884, 8.181], [4.148, 8.184, 6.129], [5.887, 1.155, 8.78], [1.2, 8.951, 6.189], [4.926, 4.071, 6.026], [9.696, 1.158, 8.521], [5.078, 9.391, 5.539], [9.926, 5.07, 13.384], [6.098, 3.896, 11.852], [1.77, 10.483, 6.2], [5.759, 2.565, 7.989], [0.35, 8.456, 19.76], [3.394, 3.075, 22.978], [-0.607, 10.078, 21.39], [7.138, 4.714, 19.596], [3.133, 8.772, 18.948], [4.628, 10.011, 19.275], [6.06, 8.325, 21.875], [3.829, 5.297, 15.337], [3.396, 6.574, 22.977], [2.25, 1.326, 23.4], [8.556, 1.631, 19.316], [4.692, 8.323, 23.348], [0.597, 10.206, 17.737], [-0.604, 6.577, 21.389], [4.644, 10.077, 21.391], [2.762, 10.606, 16.805], [-0.559, 4.825, 23.344], [7.17, 3.075, 21.586], [7.172, 6.575, 21.584], [4.004, 6.656, 19.269], [8.259, 9.753, 18.133], [8.698, 6.237, 15.852], [3.88, 4.748, 19.692], [7.213, 5.608, 17.639], [5.901, 2.905, 17.771], [8.545, 9.166, 14.934], [7.5, 4.825, 23.397], [0.127, 6.648, 18.942], [4.641, 3.076, 21.391], [2.252, 8.326, 23.399], [0.663, 1.321, 19.729], [8.695, 6.773, 18.423], [-0.61, 3.074, 21.387], [8.645, 3.074, 22.974], [2.249, 4.826, 23.402], [2.933, 0.176, 13.878], [4.691, 4.824, 23.347], [8.648, 10.074, 22.978], [5.9, 1.232, 19.759], [8.645, 6.574, 22.975], [-0.556, 1.326, 23.347], [5.059, 6.866, 15.692], [0.808, 4.825, 21.874], [1.922, 10.076, 21.587], [1.786, 1.465, 17.978], [4.644, 6.574, 21.39], [5.68, 9.678, 14.496], [5.542, 8.263, 19.744], [3.231, 3.021, 17.521], [7.502, 1.327, 23.402], [3.396, 10.075, 22.976], [6.058, 1.325, 21.876], [5.101, 5.998, 17.724], [-0.642, 10.303, 19.295], [4.294, 0.148, 15.457], [3.321, 1.213, 19.367], [1.919, 3.076, 21.589], [1.923, 6.574, 21.588], [4.446, 2.903, 19.224], [4.692, 1.327, 23.349], [0.808, 1.324, 21.872], [2.013, 8.638, 17.306], [6.735, 7.52, 16.737], [7.17, 10.076, 21.594], [0.81, 8.325, 21.873], [3.546, 8.211, 15.941], [7.501, 8.322, 23.401], [-0.557, 8.326, 23.346], [6.058, 4.825, 21.873], [2.134, 6.654, 18.349], [7.069, 1.044, 17.969], [8.814, 3.606, 19.669], [4.739, 2.035, 15.132], [0.061, 4.754, 19.687], [0.217, 7.675, 17.022], [5.435, 10.468, 17.401], [9.309, 0.82, 14.541], [0.336, 6.367, 11.678], [3.116, 10.007, 11.438], [8.367, 1.508, 16.559], [9.174, 3.277, 15.065], [8.671, 8.172, 16.688], [4.196, 8.573, 12.849], [4.7, 3.674, 16.157], [7.196, 8.731, 13.542], [8.265, 4.931, 14.438], [7.642, 8.965, 9.836], [6.475, 4.812, 15.831], [1.494, 5.244, 14.841], [8.574, 0.973, 12.222]]}, "run_times": ["melt and quench of 2 cells with the learned potential PET-MAD, 64 runs (162 atoms): 2,088 to 6,656 s each on 4 vCPUs (AMD EPYC, Intel Xeon).", "r²SCAN relaxation, 127 runs (162 atoms): 109 to 982 s each on 16 vCPUs (AMD EPYC, Intel Xeon).", "HSE06 single point, 4 runs (162 atoms): 477 to 1,001 s each on 16 vCPUs (AMD EPYC, Intel Xeon)."]}